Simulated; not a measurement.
{"subject": "A step of wet etching: the Ga–O bond of Ga(OH)₂(H₂O)–OZn(OH)(H₂O)₂, attacked in water by HF with H₃O⁺, with 3 further water molecules", "context": "The cluster is a free molecule that stands for one site of an oxide of In, Ga, Zn or Sn, such as IGZO or ITO, with no lattice to hold it. A metal starts with at most four neighbours here, fewer than it has in many solids, and so may react far more easily than its film. Its levels include its uptake of water, which is taken to be fast, so they aren't like for like with a nonmetal's. It can take up only the case's own few waters, which it shares with any second metal, so it may still have too few. The etchant is met in acidified HF. Clusters and etchants are crossed systematically, so this needn't be a workable etch, and one step's rate isn't a film's etch rate.", "cluster_smiles": "[OH][Zn](<-[OH2])(<-[OH2])[O:2][Ga:1]([OH])([OH])<-[OH2]", "etchant_smiles": "[FH:3].[OH3+]", "numbered_atoms": "1 is the centre, 2 leaves it, and 3 or an atom like it attacks. Protons on N, O, S and halogens are free to move, so the names are of the starting forms.", "total_charge": 1, "method": {"search": "A learned potential (OrbMol-v2), with a correction for the solvent that we fitted to DFT, searched at random for the complexes, intermediates and saddles, with protons passing directly or by way of the other molecules. It kept only paths on which the named etchant breaks the named bond, though a water may bind the centre too, and which leave the cluster's other bonds whole. So an attack by another of the molecules, on another bond or on a capping group may be faster. It also left out structures with a further bridge to a metal, which can be much lower. Most of that search ran on a quicker network that we taught to copy the potential, which then refined the lowest. A second search tried more of the waters on each metal, and other ways of sharing them and their protons, at the minima and saddles of the likelier paths, and a third did so again at those that then seemed to decide the barrier. DFT converged those that seemed clearly lower, and ωB97M-V chose among them. B3LYP-D4 binds each of a metal's ligands about 10 kJ/mol more weakly than ωB97M-V. That, and its liking for H₃O⁺, were then allowed for in choosing those forms, the paths and the side wells. All structures are closed shells, so no path by way of radicals, or of the solid's own electrons and holes, was searched.", "structures_and_vibrations": "B3LYP-D4 in PySCF, in a C-PCM continuum of water with SMD's radii (but at least 2 Å for metals), then converged the lowest candidates, followed each saddle downhill to both its ends by relaxations in short steps, and gave the vibrations, by differences of its forces. Its basis is def2-SVP on H to F, and def2-TZVP on heavier atoms without the main groups' f functions, with diffuse functions on N, chalcogens and halogens. Every structure, vibration and energy here is from DFT or beyond. ", "energies": "Final energies are single points by PySCF, in the def2-TZVPD basis with density fitting, in SMD's continuum of water at 25 °C, with SMD18's radii for Br and I and at least 2 Å for each metal. Elements past Kr have def2's scalar-relativistic core potentials, and there is no other relativity, no spin–orbit coupling and no counterpoise correction. The second continuum is C-PCM, with 1.2 times the van der Waals radii (1.32 Å for H, and at least 2.4 Å for metals) and no surface tensions. The values in a vacuum are on the same structures. There most ions with two or more negative charges don't bind their last electrons, which only the basis holds in. CCSD(T) is a composite estimate of its basis limit in a vacuum, with ωB97M-V's solvation energy added: Hartree–Fock in quadruple zeta, MP2's correlation extrapolated from triple and quadruple zeta (both by PySCF), and Psi4's DLPNO-CCSD(T) less its local MP2 in triple zeta, with its normal cut-offs, but for a tight one on pairs and looser ones on triples. The bases are jun-cc-pV(n+d)Z for H, B to F and Al to Cl, cc-pwCVnZ for the d block, and aug-cc-pwCVnZ less its highest diffuse shell for the heavier p block, with core potentials from Cu on. The d block's outer cores and the heavier p block's d shells are correlated, and other cores are frozen. On 14 small reactions of ours, the local approximation was 0.014 eV (0.6% of their mean size) from canonical CCSD(T) on average, and at most 0.04 eV (3%), and bound every complex a little too weakly.", "charges_and_bond_orders": "Charges, Wiberg's bond orders (both in intrinsic atomic orbitals) and frontier levels are ωB97M-V's in SMD. Atoms are numbered by their lines in that point's own structure, and angles are in degrees.", "free_energies": "A free energy adds to each method's energy the zero-point and thermal terms of a rigid rotor and harmonic oscillator, with Grimme's free-rotor entropy for soft modes, at 1 mol/L. Each state is the lowest arrangement that was found for it, with no symmetry number or entropy of conformers, so values are for one bond. Changes of conformer and of hydrogen bonds, the moves of protons away from an intermediate's centre or within the reactants' and products' complexes, and a metal's uptake of water are all taken to be fast.", "barriers_and_rates": "The barrier is the largest rise in free energy along the path, from the separate reactants, their complex, or any intermediate that is reached before that rise's top. B3LYP-D4, with estimated thermal terms, judges which minima off the path are so reached. But where such a minimum seemed deep enough to raise the barrier, and its way in lay within about 30 kJ/mol of that top, ωB97M-V at 25 °C settles it for all methods. Every method's barrier is along the path that is lowest by ωB97M-V, which needn't be its own lowest. Rates are Eyring's, with no tunnelling or recrossing. The continuum is that of pure water at 25 °C at every temperature, which is a rough stand-in for a hot or concentrated bath, and its own entropy is counted in the energy. Bringing molecules together costs a gas's entropy here, so a barrier from the separate reactants probably grows too fast with temperature, by roughly 15 kJ/mol in 100 K, and these rates give no reliable activation energy."}, "known_errors": "These calculations missed their check against measurements, in every method. On 31 measured rates of molecules in water, ωB97M-V's barriers are 13 kJ/mol (17%) off on average, which is over a hundredfold in rate. It orders 49 of 53 clearly different pairs of molecules' rates rightly, but its differences are about as far off as the measured ones are large. Against 19 etch rates of Si, Ge and their compounds, each taken as one site's barrier, it's 27 kJ/mol (30%) off, and orders only 16 of 21 clear pairs rightly, so it doesn't predict selectivities. Its 22 activation energies are 30 kJ/mol (51%) too low on average. No molecule tested an oxidation, fluoride's attack on Si, or any bond of Si or Ge but Si–O, and nothing tested HfO₂, ZrO₂, a low-k film or any III–V compound but AlN. For metals, ωB97M-V's barriers are 15 kJ/mol (29%) too low on average for eight exchanges on dissolved Al and Ga. Against nine etch rates of metals' oxides they are 44 (54%) too low, and order only 8 of 14 clear pairs rightly. In our own tests, three new searches in place of the one, with an earlier and less thorough way of following them up, moved 102 barriers by 4 kJ/mol (6%) on average, 13 of them by over 10, and by at most 26. Converging and vibrating the structures again in a triple-zeta basis on every atom moved 21 smaller cases' barriers by 1.2 kJ/mol (1.4%) on average, and by at most 4. The forces leave out the grid's response. Adding it, on a finer grid, moved 34 structures' free energies by 0.3 kJ/mol on average (0.4% of a typical barrier), and by at most 3.", "separate_reactants": {"about": "The zero of every level is the cluster alone at 1 mol/L, and the etchant together with its waters at 1 mol/L, each in the continuum. That leaves out the coming together of HF and H₃O⁺ from a dilute bath, whose free energy is +21 kJ/mol by ωB97M-V at 1 mol/L, from three waters round each. The cluster's form has OH(Ga) and OH(Ga)(Zn) in place of the named form's O(Ga)(Zn) and OH₂(Ga), since none was found that is clearly lower by ωB97M-V. Its metal has taken up no more water there, so the other levels include any that it then binds.", "cluster": {"centre": "Ga6", "centre's_charge": 1.37, "centre's_neighbours": [{"atoms": "Ga6–O5", "group": "OH(Zn), which leaves", "length_ang": 1.907, "bond_order": 0.54, "charge": -0.97, "hydrogen_bonds_accepted": 0}, {"atoms": "Ga6–O7", "group": "OH", "length_ang": 1.865, "bond_order": 0.61, "charge": -0.89, "hydrogen_bonds_accepted": 1, "angle_from_the_leaving_atom": 97}, {"atoms": "Ga6–O8", "group": "OH", "length_ang": 1.834, "bond_order": 0.72, "charge": -0.93, "hydrogen_bonds_accepted": 0, "angle_from_the_leaving_atom": 114}, {"atoms": "Ga6–O9", "group": "OH", "length_ang": 1.868, "bond_order": 0.61, "charge": -0.89, "hydrogen_bonds_accepted": 1, "angle_from_the_leaving_atom": 106}], "highest_filled_eV": -10.347, "lowest_empty_eV": 0.293}, "etchant_with_its_waters": {"molecules": "HF + H₃O⁺ + 3 H₂O", "highest_filled_eV": -12.274, "imaginary_modes_counted_as_real_per_cm": ["30i"]}}, "mechanism": "binding first: the metal takes a new group, beside its waters or in place of one, and the bond breaks afterwards", "lowest_path_found": [{"point": "the reactants' complex", "molecules": "GaZnH₁₅O₉²⁺ + F⁻ + 2 H₂O", "free_energy_at_25_C_kJ_per_mol": {"ωB97M-V": -87.1, "PBE0-D3(BJ)": -72.5, "r²SCAN-D4": -81.2, "LC-ωPBE-D3(BJ)": -74.0, "ωB97M-V in C-PCM": -96.9}, "energy_without_thermal_terms_by_ωB97M-V_kJ_per_mol": -160.3, "centre": "Ga6", "centre's_charge": 1.4, "centre's_neighbours": [{"atoms": "Ga6–O5", "group": "OH(Zn), which leaves", "length_ang": 1.854, "bond_order": 0.63, "charge": -0.94, "hydrogen_bonds_accepted": 0}, {"atoms": "Ga6–O3", "group": "OH₂", "length_ang": 1.945, "bond_order": 0.45, "charge": -0.73, "hydrogen_bonds_accepted": 0, "angle_from_the_leaving_atom": 104}, {"atoms": "Ga6–O7", "group": "OH", "length_ang": 1.856, "bond_order": 0.61, "charge": -0.85, "hydrogen_bonds_accepted": 2, "angle_from_the_leaving_atom": 107}, {"atoms": "Ga6–O8", "group": "OH", "length_ang": 1.828, "bond_order": 0.73, "charge": -0.92, "hydrogen_bonds_accepted": 0, "angle_from_the_leaving_atom": 112}]}, {"point": "saddle 1", "what": "Between the two ends of its descents, Ga6–F10 forms.", "unstable_mode_per_cm": "104i", "that_mode_mostly_changes": ["Ga6–F10"], "free_energy_at_25_C_kJ_per_mol": {"ωB97M-V": -58.9, "PBE0-D3(BJ)": -39.1, "r²SCAN-D4": -54.8, "LC-ωPBE-D3(BJ)": -42.0, "ωB97M-V in C-PCM": -74.1}, "energy_without_thermal_terms_by_ωB97M-V_kJ_per_mol": -136.8, "centre": "Ga6", "centre's_charge": 1.35, "centre's_neighbours": [{"atoms": "Ga6–O5", "group": "OH(Zn), which leaves", "length_ang": 1.869, "bond_order": 0.6, "charge": -0.94, "hydrogen_bonds_accepted": 0}, {"atoms": "Ga6–O3", "group": "OH", "length_ang": 1.866, "bond_order": 0.63, "charge": -0.89, "hydrogen_bonds_accepted": 1, "angle_from_the_leaving_atom": 101}, {"atoms": "Ga6–O7", "group": "OH", "length_ang": 1.848, "bond_order": 0.65, "charge": -0.9, "hydrogen_bonds_accepted": 1, "angle_from_the_leaving_atom": 118}, {"atoms": "Ga6–O8", "group": "OH₂", "length_ang": 1.95, "bond_order": 0.46, "charge": -0.69, "hydrogen_bonds_accepted": 0, "angle_from_the_leaving_atom": 113}, {"atoms": "Ga6–F10", "group": "F", "length_ang": 2.579, "bond_order": 0.15, "charge": -0.66, "hydrogen_bonds_accepted": 2, "angle_from_the_leaving_atom": 79}]}, {"point": "intermediate 1", "what": "an intermediate with the bond whole, and a new group other than water on the metal", "molecules": "GaZnH₁₃O₈F⁺ + 3 H₂O", "free_energy_at_25_C_kJ_per_mol": {"ωB97M-V": -105.1, "PBE0-D3(BJ)": -84.8, "r²SCAN-D4": -94.0, "LC-ωPBE-D3(BJ)": -86.3, "ωB97M-V in C-PCM": -126.5}, "energy_without_thermal_terms_by_ωB97M-V_kJ_per_mol": -185.9, "centre": "Ga6", "centre's_charge": 1.4, "centre's_neighbours": [{"atoms": "Ga6–O5", "group": "OH(Zn), which leaves", "length_ang": 1.86, "bond_order": 0.6, "charge": -0.94, "hydrogen_bonds_accepted": 0}, {"atoms": "Ga6–O7", "group": "OH", "length_ang": 1.854, "bond_order": 0.63, "charge": -0.88, "hydrogen_bonds_accepted": 2, "angle_from_the_leaving_atom": 102}, {"atoms": "Ga6–O8", "group": "OH", "length_ang": 1.84, "bond_order": 0.68, "charge": -0.88, "hydrogen_bonds_accepted": 1, "angle_from_the_leaving_atom": 110}, {"atoms": "Ga6–F10", "group": "F", "length_ang": 1.85, "bond_order": 0.53, "charge": -0.61, "hydrogen_bonds_accepted": 1, "angle_from_the_leaving_atom": 105}]}, {"point": "saddle 2", "what": "Between the two ends of its descents, Ga6–O5 breaks, H24 moves from O13 to O14 and H32 moves from O14 to O5.", "unstable_mode_per_cm": "851i", "that_mode_mostly_changes": ["O5–H32", "O13–H24", "O14–H32", "O14–H24"], "free_energy_at_25_C_kJ_per_mol": {"ωB97M-V": -51.5, "PBE0-D3(BJ)": -38.2, "r²SCAN-D4": -59.9, "LC-ωPBE-D3(BJ)": -38.3, "ωB97M-V in C-PCM": -69.7}, "energy_without_thermal_terms_by_ωB97M-V_kJ_per_mol": -119.9, "centre": "Ga6", "centre's_charge": 1.35, "centre's_neighbours": [{"atoms": "Ga6–O5", "group": "OH(Zn), which leaves", "length_ang": 2.153, "bond_order": 0.32, "charge": -0.86, "hydrogen_bonds_accepted": 1}, {"atoms": "Ga6–O7", "group": "OH", "length_ang": 1.878, "bond_order": 0.61, "charge": -0.89, "hydrogen_bonds_accepted": 1, "angle_from_the_leaving_atom": 83}, {"atoms": "Ga6–O8", "group": "OH", "length_ang": 1.886, "bond_order": 0.56, "charge": -0.84, "hydrogen_bonds_accepted": 2, "angle_from_the_leaving_atom": 86}, {"atoms": "Ga6–F10", "group": "F", "length_ang": 1.899, "bond_order": 0.49, "charge": -0.68, "hydrogen_bonds_accepted": 0, "angle_from_the_leaving_atom": 177}, {"atoms": "Ga6–O13", "group": "OH", "length_ang": 1.924, "bond_order": 0.53, "charge": -0.82, "hydrogen_bonds_accepted": 1, "angle_from_the_leaving_atom": 88}], "other_changing_bonds": [{"atoms": "O5–H32", "length_ang": 1.309, "bond_order": 0.34}, {"atoms": "O13–H24", "length_ang": 1.317, "bond_order": 0.33}, {"atoms": "O14–H24", "length_ang": 1.128, "bond_order": 0.51}, {"atoms": "O14–H32", "length_ang": 1.135, "bond_order": 0.5}]}, {"point": "the products' complex", "molecules": "ZnH₁₂O₆²⁺ + GaH₃O₃F⁻ + 2 H₂O", "free_energy_at_25_C_kJ_per_mol": {"ωB97M-V": -99.0, "PBE0-D3(BJ)": -84.0, "r²SCAN-D4": -90.7, "LC-ωPBE-D3(BJ)": -83.4, "ωB97M-V in C-PCM": -121.0}, "energy_without_thermal_terms_by_ωB97M-V_kJ_per_mol": -176.6, "centre": "Ga6", "centre's_charge": 1.42, "centre's_neighbours": [{"atoms": "Ga6–O5", "group": "OH₂(Zn), which leaves", "length_ang": 3.661, "bond_order": 0, "charge": -0.84, "hydrogen_bonds_accepted": 0}, {"atoms": "Ga6–O3", "group": "OH", "length_ang": 1.856, "bond_order": 0.63, "charge": -0.89, "hydrogen_bonds_accepted": 1}, {"atoms": "Ga6–O7", "group": "OH", "length_ang": 1.865, "bond_order": 0.59, "charge": -0.86, "hydrogen_bonds_accepted": 2}, {"atoms": "Ga6–O8", "group": "OH", "length_ang": 1.851, "bond_order": 0.64, "charge": -0.89, "hydrogen_bonds_accepted": 1}, {"atoms": "Ga6–F10", "group": "F", "length_ang": 1.833, "bond_order": 0.57, "charge": -0.64, "hydrogen_bonds_accepted": 0}], "imaginary_modes_counted_as_real_per_cm": ["138i", "122i"]}], "barrier": {"at_25_C_kJ_per_mol": {"ωB97M-V": 53.6, "PBE0-D3(BJ)": 46.7, "r²SCAN-D4": 34.1, "LC-ωPBE-D3(BJ)": 48.0, "ωB97M-V in C-PCM": 56.9}, "range_over_the_methods_kJ_per_mol": 22.8, "that_range_as_percent_of_ωB97M-V's_barrier": 43, "by_ωB97M-V_it_runs": "from intermediate 1 to saddle 2", "its_parts_by_ωB97M-V_kJ_per_mol": {"energy_in_a_vacuum": 159.6, "the_continuum": -93.6, "zero_point_energy": -17.2, "thermal_enthalpy": -4.3, "minus_T_times_entropy": 9.2}, "the_same_rise_by_the_structures'_B3LYP-D4_kJ_per_mol": 50.6}, "rates": [{"celsius": 25, "barrier_by_ωB97M-V_kJ_per_mol": 53.6, "log10_of_the_rate_per_second_with_1_mol_per_L_of_etchant_with_its_parts_together": {"ωB97M-V": 3.4, "PBE0-D3(BJ)": 4.6, "r²SCAN-D4": 6.8, "LC-ωPBE-D3(BJ)": 4.4, "ωB97M-V in C-PCM": 2.8}}, {"celsius": 80, "barrier_by_ωB97M-V_kJ_per_mol": 55.4, "log10_of_the_rate_per_second_with_1_mol_per_L_of_etchant_with_its_parts_together": {"ωB97M-V": 4.7, "PBE0-D3(BJ)": 5.7, "r²SCAN-D4": 7.6, "LC-ωPBE-D3(BJ)": 5.5, "ωB97M-V in C-PCM": 4.2}}], "net_reaction": {"about": "That bond's reaction with the neutral reagent, between separate molecules in the continuum with no explicit water, each at 1 mol/L but for water, which is pure. The form of [OH][Zn](<-[OH2])(<-[OH2])[O][Ga]([OH])([OH])<-[OH2] that is used has OH(Ga) and OH(Ga)(Zn) in place of the named form's O(Ga)(Zn) and OH₂(Ga), since none was found that is clearly lower by ωB97M-V. Against eight measured equilibria, ωB97M-V's net reactions are 28 kJ/mol (109%) too favourable for the four in which HF replaces a borate's OH, and 6 (47%) off on average for the rest. Against the NBS tables (Wagman et al., J. Phys. Chem. Ref. Data 11, Suppl. 2, 1982), ωB97M-V in SMD hydrates a lone HF 14 kJ/mol (43%) too weakly, and a water 4 kJ/mol (16%) too strongly, which by itself makes the side with HF too high.", "smiles": "F + [OH][Zn](<-[OH2])(<-[OH2])[O][Ga]([OH])([OH])<-[OH2] >> [OH][Ga]([OH])(<-[OH2])[F] + [OH][Zn]([OH])(<-[OH2])<-[OH2]", "free_energy_at_25_C_kJ_per_mol": {"ωB97M-V": 22.8, "PBE0-D3(BJ)": 30.5, "r²SCAN-D4": 28.4, "LC-ωPBE-D3(BJ)": 25.2, "CCSD(T)": 21.6, "ωB97M-V in C-PCM": 46.2}, "energy_without_thermal_terms_by_ωB97M-V_kJ_per_mol": 54.6}, "starts_in_the_search": 10082, "doubts": ["Some of these results are doubtful; see the notes after them."], "series": ["Ga(OH)₂(H₂O) bound to a metal through O, in which what changes is the group that leaves", "Ga(OH)₂(H₂O)–OZn(OH)(H₂O)₂ with each etchant"], "structures_ang": {"the separate cluster": ["O -1.766 -0.683 -3.042", "Zn -0.853 -0.131 -1.487", "O -1.655 1.372 -0.321", "O 0.998 0.694 -1.856", "O -0.300 -1.306 0.049", "Ga 0.773 -0.483 1.394", "O -0.470 0.799 1.933", "O 1.454 -1.656 2.628", "O 2.139 0.405 0.481", "H -2.630 -1.054 -2.815", "H -1.282 1.260 0.613", "H -2.621 1.342 -0.241", "H 1.544 0.648 -1.005", "H 0.982 1.625 -2.127", "H -0.065 1.530 2.424", "H 0.753 -2.093 3.135", "H 0.032 -2.173 -0.229", "H 2.968 -0.097 0.465"], "the reactants' complex": ["O 1.465 0.953 -0.356", "Zn 0.043 0.835 1.190", "O 0.127 -1.853 -2.205", "O 1.452 -0.153 2.462", "O -0.778 -0.968 0.518", "Ga -1.423 -1.253 -1.196", "O -1.867 0.407 -1.900", "O -2.701 -2.559 -1.232", "O 1.481 -2.498 1.178", "F 2.230 -1.472 -1.092", "O -1.360 2.034 0.133", "O 0.752 2.677 2.089", "O -1.402 0.799 2.826", "O 0.327 1.799 -2.686", "H -2.713 0.422 -2.373", "H 1.075 -1.684 -1.748", "H 0.168 -1.522 -3.118", "H 2.323 0.275 2.456", "H 1.601 -1.071 2.115", "H 0.762 1.399 -3.454", "H -3.052 -2.698 -2.125", "H 1.827 -3.374 1.402", "H 1.879 -2.235 0.306", "H -1.833 -0.068 2.892", "H -1.684 1.515 -0.655", "H 1.810 0.055 -0.598", "H -2.143 2.206 0.678", "H 1.717 2.715 2.187", "H 0.521 3.461 1.564", "H -1.007 0.952 3.700", "H -0.182 -1.692 0.802", "H 1.092 1.312 -1.202", "H -0.506 1.282 -2.556"], "saddle 1": ["O 3.156 -0.477 0.279", "Zn 1.139 -1.111 -0.162", "O -2.320 0.442 1.819", "O 1.116 -2.057 1.751", "O 0.327 0.616 0.708", "Ga -1.438 1.079 0.303", "O -2.239 0.253 -1.143", "O -1.765 2.996 0.456", "O -0.766 -1.976 -0.633", "F -0.222 1.925 -1.808", "O 1.265 -0.106 -2.014", "O -1.558 -2.108 2.036", "O -0.114 4.303 -0.981", "O 2.040 -2.876 -1.016", "H 3.452 0.269 -0.267", "H 0.731 4.501 -0.547", "H -3.283 0.507 1.732", "H 0.165 -2.150 2.024", "H 1.473 -2.959 1.729", "H -1.839 0.668 -1.926", "H -1.888 3.308 1.369", "H -1.373 -1.265 -0.974", "H -1.181 -2.256 0.212", "H 0.007 3.412 -1.431", "H 0.679 0.720 -1.988", "H 3.286 -0.190 1.197", "H 0.954 -0.634 -2.765", "H -1.912 -1.172 2.039", "H -2.103 -2.619 2.652", "H -1.106 3.627 -0.021", "H 0.933 1.346 0.512", "H 2.897 -2.718 -1.444", "H 1.489 -3.298 -1.695"], "intermediate 1": ["O 0.940 2.402 -1.348", "Zn -0.278 1.388 0.088", "O -2.049 1.444 -1.099", "O 1.370 1.415 1.500", "O 0.335 -0.392 -0.813", "Ga 1.267 -1.725 0.089", "O 0.960 -1.283 1.863", "O 0.739 -3.380 -0.517", "O -1.326 0.219 1.560", "F 3.051 -1.429 -0.305", "O -0.900 3.263 0.912", "O -1.859 -3.165 -1.282", "O -3.014 -0.943 -0.258", "O 3.299 1.277 -0.495", "H 1.865 2.085 -1.204", "H -1.867 1.505 -2.050", "H -2.505 0.574 -0.963", "H 1.396 0.509 1.887", "H 2.193 1.478 0.967", "H 1.242 -1.951 2.505", "H 0.948 -4.094 0.104", "H -0.666 -0.445 1.870", "H -2.008 -0.298 1.069", "H -2.614 -1.776 -0.628", "H -1.864 3.362 0.974", "H 0.971 3.365 -1.233", "H -0.567 3.412 1.812", "H -2.326 -3.984 -1.059", "H -0.924 -3.304 -0.976", "H -3.958 -1.126 -0.135", "H 0.599 -0.280 -1.738", "H 3.336 0.293 -0.509", "H 4.213 1.586 -0.587"], "saddle 2": ["O 0.077 -2.439 1.902", "Zn -0.593 -0.453 1.327", "O -1.821 -0.597 3.096", "O -1.447 1.471 1.052", "O 0.697 -0.464 -0.325", "Ga 1.451 1.385 -1.131", "O 2.450 1.410 0.459", "O -0.352 1.928 -1.252", "O -2.031 0.004 -2.157", "F 2.173 3.022 -1.766", "O -2.108 -1.354 0.151", "O 1.024 0.410 2.419", "O 1.909 0.408 -2.725", "O 0.502 -1.537 -2.478", "H 0.937 -2.431 2.352", "H -1.509 -1.254 3.740", "H -1.906 0.232 3.595", "H -2.410 1.422 0.953", "H -1.094 1.769 0.156", "H 2.944 2.239 0.540", "H -0.417 2.811 -1.645", "H -1.452 -0.591 -2.661", "H -1.430 0.750 -1.888", "H 1.232 -0.722 -2.753", "H -2.990 -1.298 0.550", "H 0.192 -3.039 1.147", "H -2.167 -0.864 -0.720", "H 1.618 0.873 1.746", "H 0.737 1.096 3.041", "H 2.861 0.275 -2.842", "H 1.494 -0.887 0.036", "H 0.481 -1.178 -1.401", "H 0.950 -2.397 -2.517"], "the products' complex": ["O 0.242 2.283 1.685", "Zn -0.120 0.173 1.603", "O 0.511 -0.743 -3.360", "O -0.483 -1.934 1.551", "O 1.503 -0.112 0.292", "Ga -0.265 -2.033 -2.275", "O 0.726 -2.468 -0.756", "O -1.867 -1.400 -1.596", "O -1.629 0.525 0.196", "F -0.502 -3.557 -3.266", "O -1.594 0.303 3.182", "O 1.269 -0.047 3.245", "O 1.382 1.364 -2.006", "O -0.539 2.837 -0.846", "H 0.032 2.678 0.801", "H 1.394 -1.007 -0.123", "H 1.185 -1.113 -3.950", "H -1.428 -2.150 1.536", "H -0.105 -2.295 0.701", "H 1.331 -3.215 -0.877", "H -2.474 -1.114 -2.295", "H -1.721 -0.198 -0.494", "H -1.440 1.354 -0.298", "H 2.183 1.722 -2.415", "H -1.344 0.891 3.913", "H 1.170 2.503 1.862", "H -2.449 0.641 2.867", "H 0.968 -0.659 3.937", "H 2.127 -0.397 2.953", "H 1.086 0.596 -2.581", "H 1.519 0.511 -0.477", "H 0.165 2.420 -1.406", "H -0.831 3.639 -1.303"]}, "notes_on_the_results": {"doubts": ["For the products' complex: a further imaginary mode of 138i cm⁻¹ remained, though it was pushed along that mode and relaxed again."]}, "run_times": ["search by a learned potential (OrbMol-v2) plus a model of solvation (33 atoms): 805 s on 32 vCPUs (AMD EPYC).", "convergence of saddles, with the descents to their ends, by B3LYP-D4 in C-PCM water, in PySCF, 5 runs (33 atoms): 750 to 1,351 s each on 16 vCPUs (AMD EPYC, Intel Xeon).", "relaxation of the lowest candidates by B3LYP-D4 in C-PCM water, in PySCF, 6 runs (33 atoms): 257 to 772 s each on 16 vCPUs (AMD EPYC, Intel Xeon).", "search by a learned potential (OrbMol-v2) plus a model of solvation, 8 runs (11 to 33 atoms): 84 to 1,363 s each on 16 vCPUs (AMD EPYC, Intel Xeon).", "vibrations by B3LYP-D4 in C-PCM water, in PySCF, 5 runs (33 atoms): 1,194 to 2,442 s each on 32 vCPUs (AMD EPYC, Intel Xeon).", "def2-TZVPD single points in PySCF, in four functionals in SMD water, and in ωB97M-V also in C-PCM and a vacuum, 10 runs (33 atoms): 1,011 to 1,340 s each on 8 vCPUs (AMD EPYC, Intel Xeon).", "relaxation of the lowest candidates by B3LYP-D4 in C-PCM water, in PySCF (18 atoms): 276 s on 8 vCPUs (AMD EPYC).", "vibrations by B3LYP-D4 in C-PCM water, in PySCF (18 atoms): 367 s on 16 vCPUs (AMD EPYC).", "relaxation of the lowest candidates by B3LYP-D4 in C-PCM water, in PySCF, 8 runs (2 to 15 atoms): 12 to 191 s each on 4 vCPUs (AMD EPYC, Intel Xeon).", "vibrations by B3LYP-D4 in C-PCM water, in PySCF, 4 runs (2 to 15 atoms): 7 to 311 s each on 4 vCPUs (AMD EPYC).", "search by a learned potential (OrbMol-v2) plus a model of solvation, 2 runs (2 to 9 atoms): 11 to 130 s each on 4 vCPUs (AMD EPYC).", "def2-TZVPD single points in PySCF, in four functionals in SMD water, and in ωB97M-V also in C-PCM and a vacuum, 5 runs (2 to 18 atoms): 11 to 334 s each on 4 vCPUs (AMD EPYC)."]}